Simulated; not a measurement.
{"formula": "Nb3Ir", "space_group": "Pm-3n", "property": "sound speeds, the Debye temperature, and rough estimates of the thermal conductivity", "method": {"name": "Christoffel's equation for sound, starting from the crystal as relaxed in BEEF-vdW", "program": "VASP 6.6.1", "run_in": "BEEF-vdW", "by_quantity": ["Debye temperature, longitudinal speed of sound, transverse speed of sound: BEEF-vdW, from the elastic constants"], "in_general": "The elastic constants, from strained cells in the ground state's own method, give the speeds and the Debye temperature. Cahill's model gives the conductivity of a glass, and Slack's formula a rough one for the crystal, with no scattering calculated and the anharmonicity guessed from Poisson's ratio. In our test on 51 measured crystals, with r²SCAN's elastic constants, Slack's was typically off by a factor of 2.6, either way. The ground state's own program gives the stresses. Our own scripts fit the elastic constants to them, and apply the published formulas."}, "structure": {"cell": {"a": 5.171}, "sites": [["Nb", "6c", 0.25, 0, 0.5], ["Ir", "2a", 0, 0, 0]], "relaxed_in": "BEEF-vdW", "starting_structure": "a measured one from the Crystallography Open Database"}, "values": {"longitudinal_sound_speed_of_a_polycrystal_in_km/s": 5.61, "shear_sound_speed_of_a_polycrystal_in_km/s": 3.02, "Debye_mean_of_the_sound_speeds_in_km/s": 3.34, "highest_sound_speed_in_any_direction_in_km/s": 6.11, "lowest_sound_speed_in_any_direction_in_km/s": 2.63, "acoustic_impedance_of_a_polycrystal_in_MRayl": 63.4, "Debye_temperature_from_the_elastic_constants_in_K": 384, "least_lattice_thermal_conductivity_at_300_K_by_Cahill's_model_in_W/(m_K)": 0.86, "lattice_thermal_conductivity_at_300_K_by_Slack's_formula_in_W/(m_K)": null}, "notes_on_the_results": {"notes": ["Sound, from the elastic constants by VASP's BEEF-vdW: in a polycrystal 5.61 km/s lengthwise and 3.02 in shear, from a bulk modulus of 218 GPa, a shear modulus of 103 GPa and a density of 11.31 g/cm³. Its acoustic impedance is 63.4 MRayl.", "The three waves' speeds in km/s are 6.11, 2.63 and 2.63 along a. Over all directions they range from 2.63 to 6.11.", "Debye temperature: 384 K, from a mean speed of 3.34 km/s, which is over the single crystal's directions and weights the slowest waves most.", "Cahill's model gives 0.86 W/(m K) at 300 K for the conductivity that its lattice would have as a glass, which is roughly the least that it could have.", "In BEEF-vdW it is a metal, whose electrons carry and scatter heat, so Slack's estimate is left out."]}, "run_times": {"this_calculation": ["The learned potential PET-OMat, finite-difference Hessian to precondition DFT's relaxation, 2 runs (8 atoms): 7 s each on 4 vCPUs (Intel Xeon).", "VASP, BEEF-vdW relaxation in a fixed cell for the elastic constants, 2 runs (8 atoms, 13×13×13 k-mesh, 3 steps): 13 to 16 min each on 16 vCPUs (Intel Xeon).", "Together these used 7.7 vCPU-hours."]}}